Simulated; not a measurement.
{"series": "on θ-TaN(0001), with a full layer of NH in the places of the next N: first Ta(NtBu)(NEt₂)₃ binds at N–H and loses NEt₂ as HNEt₂; and in this step NH₃ replaces the grafted group's NEt₂ with NH₂, releasing HNEt₂, with or without a helper, whose own adsorption counts in energies from the gas", "what_changes": "the helping molecule", "about": "These values are gathered from the members' own records, and the series may have further members that aren't given here. A pair of members is compared in the methods that have both. The methods disagree on it if two put it in opposite orders, each by more than any stated margin, and it's otherwise too close to tell if one is within that margin. Signs are counted likewise. A percentage is null where the mean size is within the margin. Agreement between methods doesn't show that they're right.", "quantities": [{"quantity": "the adsorption energy, in eV", "methods_and_checks": ["Plane-wave PAW DFT on slabs in the DFT code, with no zero-point terms. A learned potential proposed the structures, r²SCAN+rVV10 converged them, and any other method is a single point on those. This sort of step missed our check against measurements. Against 4 measured apparent activation energies, of silanes with silica's OH and of water with Al–CH₃, with zero-point terms added, r²SCAN+rVV10 was off by 0.27 eV on average (31% of their mean size), and too low in 2. On the same structures the error was 0.26 eV (30%) in HSE06-D3(BJ), 0.28 eV (33%) in rev-vdW-DF2, 0.48 eV (56%) in RPBE. Of 5 differences over 0.3 eV between those cases, r²SCAN+rVV10 had the right sign in 3, and was off by 0.45 eV (55%) on average. One reference was measured in supercritical CO₂, and one is our slope through two measured rates. No barrier of a metal precursor, or on a nitride, was checked. As a rough test of energies, one molecule's ligand exchanges in r²SCAN+rVV10 released this share of a whole cycle's measured heat, which includes the film's condensation: 72% for Al₂O₃. RPBE has no dispersion term, so can put a state that dispersion binds, as it does a large adsorbed molecule, far too high. The methods' agreement is therefore also counted without it."], "members": [{"member": "none", "note": "Its own record lists a doubt.", "r²SCAN+rVV10": -0.21, "rev-vdW-DF2": -0.12, "RPBE": 0.19}, {"member": "one NH₃ from the gas, which passes the proton on", "note": "Its own record lists a doubt.", "r²SCAN+rVV10": -0.49, "rev-vdW-DF2": -0.38, "RPBE": 0.13}], "agreement": {"margin": 0.03, "all methods but RPBE": {"on_each_member's_sign": {"agree": 2, "disagree": 0}, "on_each_pair's_order": {"agree": 1, "disagree": 0}}, "all methods": {"on_each_member's_sign": {"agree": 0, "disagree": 2}, "on_each_pair's_order": {"agree": 1, "disagree": 0}}, "rev-vdW-DF2 against r²SCAN+rVV10": {"on_each_member's_sign": {"agree": 2, "disagree": 0}, "on_each_pair's_order": {"agree": 1, "disagree": 0}, "mean_difference": 0.1, "mean_absolute_difference_as_percent_of_the_mean_size": 28.6, "mean_absolute_difference_in_changes_between_members_as_percent_of_their_mean_size": 7.1}, "RPBE against r²SCAN+rVV10": {"on_each_member's_sign": {"agree": 0, "disagree": 2}, "on_each_pair's_order": {"agree": 1, "disagree": 0}, "mean_difference": 0.51, "mean_absolute_difference_as_percent_of_the_mean_size": 145.7, "mean_absolute_difference_in_changes_between_members_as_percent_of_their_mean_size": 78.6}}}, {"quantity": "the reaction energy, in eV"}]}